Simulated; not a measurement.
{"formula": "Gd6NiTe2", "space_group": "P-62m", "property": "orbital make-up of the electronic states", "method": {"name": "r²SCAN+rVV10, with Löwdin's projections of the states", "program": "our DFT code", "known_error": "In our tests on 61 crystals, our DFT code and VASP agreed within 0.05 eV on a centre and 1 point on a share nine times in ten, but another choice of orbitals often changes a share by 10 to 60% of itself, and typically moves a centre by 0.1 eV, or by 0.3 for an early metal's d and 0.7 for a metal's p."}, "notes": ["Our DFT code projects the states on free atoms' orbitals, made orthogonal by Löwdin's method, and our own script averages over energy, so counts and shares are approximate.", "A shell's centre is the mean energy of the middle 80% of its filled states, over all its element's atoms, and its marks are the means around their 10% and 90% points. Its count includes its share of the bonds, so a formally empty shell has one too.", "r²SCAN puts Gd's filled 4f states about 3 eV too high, and its empty ones too low.", "Energies are from the Fermi level, and states are counted down to −12 eV, or −17 for Gd 5d, Te 5s and Te 5p. A shell may have gaps between its marks, so its centre is a mean and needn't be a level. Weight in a distant band can pull a mark far out, and the centre too.", "Densities of states are of both spins, and are converged to about 5%, except beside narrow peaks and in dips. Those at the Fermi level are averaged over about 0.1 eV, so beside a steep edge they take in its tail.", "The rest of the states lies in shells that aren't named, such as most elements' outer s, or in no orbital, as between the atoms. Most metals' empty p shells aren't projected on, so their neighbours' counts and shares take in part of that weight.", "The d shell of Gd is wide enough to take in part of the neighbours' states, so its weight in the filled states and at the Fermi level can be too high.", "These states are calculated without spin–orbit coupling, which would split Gd 4f and Te 5p."], "caution": "The crystal's structure or ground state is in some doubt; see the notes after the results.", "structure": {"cell": {"a": 8.378, "c": 3.992}, "sites": [["Gd", "3f", 0.4085, 0, 0], ["Gd", "3g", 0.7637, 0, 0.5], ["Ni", "1a", 0, 0, 0], ["Te", "2d", "1/3", "2/3", 0.5]], "relaxed_in": "r²SCAN+rVV10", "starting_structure": "a calculated one from the Open Quantum Materials Database"}, "values": {"filled_shells": {"Gd 5d": {"electrons_per_atom": 2.3, "centre_eV": -1.9, "lower_mark_eV": -5.5, "upper_mark_eV": -0.3}, "Gd 4f": {"electrons_per_atom": 7.0, "centre_eV": -5.67, "lower_mark_eV": -6.0, "upper_mark_eV": -5.3}, "Ni 3d": {"electrons_per_atom": 8.8, "centre_eV": -1.94, "lower_mark_eV": -2.3, "upper_mark_eV": -1.1}, "Te 5s": {"electrons_per_atom": 1.6, "centre_eV": -12.7, "lower_mark_eV": -13.0, "upper_mark_eV": -11.7}, "Te 5p": {"electrons_per_atom": 4.3, "centre_eV": -4.51, "lower_mark_eV": -5.6, "upper_mark_eV": -2.9}}, "states_at_the_fermi_level_per_eV_per_atom": 0.65, "mean_states_per_eV_per_atom_in_ranges_from_the_fermi_level": {"−1.5 to 0 eV": 0.72, "−0.3 to 0 eV": 0.84, "0 to 0.3 eV": 0.69, "0 to 1.5 eV": 2.36}, "shares_at_the_fermi_level_percent": {"Gd 5d": 74, "Ni 3d": 7, "Gd 4f": 4, "Te 5p": 3, "Te 5s": 1, "the rest": 12}, "states_at_the_fermi_level_per_eV_per_atom_of_its_element": {"Gd 5d": 0.73, "Gd 4f": 0.04, "Ni 3d": 0.4, "Te 5s": 0.016, "Te 5p": 0.079}}, "ground_state": {"method": "r²SCAN+rVV10", "program": "our DFT code", "energy_above_hull_meV_per_atom": 0, "magnetic_order": "ferromagnetic"}, "notes_on_the_results": {"notes": ["Within 1.5 eV of the Fermi level the density of states, per eV and atom and averaged over about 0.1 eV, is highest (8.07) at +1.25 eV. It stays above half of that from +1.07 to +1.38 eV. Within 1.5 eV of the Fermi level it is lowest (0.54) at −0.80 eV.", "The remaining notes are on the crystal's structure and ground state.", "r²SCAN+rVV10 can choose the wrong magnetic order in a metal."]}, "run_times": {"this_property": ["Our DFT code, r²SCAN+rVV10 single point with density of states (9 atoms, 225 k-points, 1,377-point k-mesh for the density of states, spin-polarised): 92 s on 16 vCPUs (AMD EPYC)."]}}